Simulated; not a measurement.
{"property": "formation energy and charge levels of a defect in a 2D semiconductor or insulator", "host": "monolayer MoSe₂ (2H)", "formula": "MoSe2", "defect": "an adatom of Tl", "symbol": "Tl_ad", "series": ["Adatoms on monolayer MoSe₂, with what is put in changing", "Monolayers with Tl as an adatom, with the host changing"], "method": "Plane-wave PAW DFT in our DFT code, on a free-standing monolayer that repeats only in its plane, with no symmetry and no vibrations. r²SCAN+rVV10 made 74 rough relaxations in a cell of 48 sites at one k-point, from different sites, remade bonds, random moves and net spins, and from the lowest neutral shapes among 120 relaxations in a learned potential. The search had no starts from the learned potential PET-MAD. In 3,051 other cases its starts gave a neutral form over 0.1 eV (4% of a typical gap) below the other first starts' in 1.0%, and such a form of another defect in 2.4%. That test covered only neutral states. r²SCAN+rVV10 relaxed the lowest few at each charge in the main cell of 108 sites at Γ, and HSE06, which has no dispersion here, relaxed the lowest few of those, and each charge's shape at the next. r²SCAN+rVV10 also tried HSE06's lowest. rev-vdW-DF2 relaxed only r²SCAN+rVV10's lowest, or failing that HSE06's. Each of these three functionals has its own lattice, which is held. Forces were brought under 0.025 eV/Å. The charges from −2 to +2 were tried. The screened hybrid is a single point on HSE06's structure. It is r²SCAN with a share of exact exchange that follows the sheet's calculated screening, from 6% at short range to 100% at long range. Spin–orbit coupling is only in the values that name it, which are single points with any moment along the normal. Each listed charge's lowest state in the main cell was tested by our DFT code's search for lower electronic states. A charged cell is corrected to a lone defect by our own form of the dielectric-slab correction (after Komsa and others, Phys. Rev. X 4, 031044), with r²SCAN+rVV10's static polarisabilities and the far atoms' potentials.", "lab_check_and_known_error": "This kind missed its lab check for levels, sites and ionisation energies, and passed it for the type of doping. The levels were measured by tunnelling in Mo and W dichalcogenides on substrates, while these sheets are free, and are themselves uncertain by 0.1 to 0.35 eV. With spin–orbit shifts added, HSE06's one-electron levels missed 21 measured depths by 0.30 eV on average (14% of the gap, against a mark of 10%), mostly by being shallower, and ordered 87% of clearly different pairs rightly. Its charge transition levels missed 12 by 0.29 eV (15%), the screened hybrid's by 0.27 (14%), and both ordered only 55% rightly. HSE06 had the measured type of doping in 24 of 26 cases, and the site, shape or spin in 10 of 14, some of them measured on thicker crystals, and two hosts' ionisation energies missed by 3% on average. Before doubtful measurements were set aside those were 25 of 29, 10 of 15 and, for three hosts, 6%. No formation energy was checked against a measurement. In r²SCAN+rVV10, and mostly in Mo and W dichalcogenides, a cell about twice as large moved formation energies and levels by 0.02 eV on average (under 1% of the mean energy or gap), though a shallow carrier's can move by 0.2. In that functional VASP repeated 49 formation energies to 0.02 eV on average (0.7% of their mean size), and 99 levels to under 0.01 eV (0.3% of the gap). In 59 cases from across this kind, a search with three times the starts found an HSE06 state that was over 0.1 eV lower (4% of a typical gap) at 10 of 195 charges, by up to 0.85 eV, though at none in a Mo or W dichalcogenide.", "definitions": "A defect counts as named while its guests stay near their sites and no other atom leaves its own by most of a bond. Other defects of the same atoms, such as swaps, weren't searched in full. Charge transition levels are thermodynamic, between the lowest shapes and spins found at each charge, and include the weakly screened energy of charging a sheet in vacuum. Of the band gaps, only the screened hybrid's and G₀W₀'s have that energy too, so a level just beyond another method's edge (a negative depth) can be inside a free sheet's gap. The screened hybrid's depths can be a few tenths of an eV too large, as its gap is mostly wider than G₀W₀'s and lacks spin–orbit coupling. A substrate or a dielectric would narrow the gap, and make donors and acceptors shallower. A carrier spreads over the cell if its mean weight on the outer half of the atoms is over 60% of that on all. A charge that is only such a carrier isn't counted, and a method that doesn't hold a charge has no value for its levels. A defect that is positive at mid-gap acts as a donor, and one that is negative as an acceptor, while a neutral one may still be a deep trap. There two charges are given where a level lies within 0.1 eV, and a neutral defect's spread carrier counts as given up. The screening length is 2π times the in-plane polarisability. One-electron levels are Kohn–Sham eigenvalues above that method's valence band, aligned by the far atoms with no charge correction. They're among the ten bands on either side of the last filled one, less those that spread over the cell. Without spin or spin–orbit coupling each holds two electrons. HSE06's solid reservoirs have r²SCAN+rVV10's cells, which are scaled to its own minimum unless they hold layers, chains or molecules. In a limit that is rich in one of the host's elements, the monolayer sets the other's, and no further compound is considered. A method in which the monolayer is unstable against its elements has no such limits. Heights count from the bent sheet, and nearest atoms are in Å from the defect's middle, with z along the normal. Moments are Hirshfeld's. A small v is a vacancy.", "notes": ["Tl_ad(-1) has opposed moments in HSE06, which favours them, so it may be a broken-symmetry stand-in for the true spin state.", "At the charge +2, r²SCAN+rVV10 didn't hold a further hole at the defect.", "In HSE06 the level to the charge -2 lies well inside the conduction band, and isn't listed.", "In the screened hybrid the charge -1 is stable over less than 0.15 eV, which is within the method's error."], "host_values": {"lattice_constants_Å": {"HSE06": [3.281], "r²SCAN+rVV10": [3.304], "rev-vdW-DF2": [3.304]}, "bonds_in_HSE06_Å": {"Mo–Se": [2.51]}, "band_gap_eV": {"HSE06": 1.98, "screened hybrid": 2.44, "r²SCAN+rVV10": 1.57, "rev-vdW-DF2": 1.49, "r²SCAN+rVV10 with spin–orbit coupling": 1.46, "G₀W₀ from r²SCAN, on HSE06's structure": 2.18}, "valence_band_from_the_vacuum_eV": {"HSE06": -5.72, "screened hybrid": -5.99, "r²SCAN+rVV10": -5.58, "rev-vdW-DF2": -5.53, "r²SCAN+rVV10 with spin–orbit coupling": -5.48}, "static_screening_length_in_r²SCAN+rVV10_Å": 49.5, "carriers_trapped_by_the_perfect_sheet": {"about": "In the same cells and methods, the sheet with no defect was searched for a pair of holes or of electrons that traps itself, from joined atoms and broken bonds, and in HSE06 for a single carrier, from a few distortions. A positive depth means that they are lower trapped than in the band, and a negative one that the state is metastable. No barrier to trapping was calculated, and none of this was checked against a measurement.", "states": [{"carriers": "an electron", "structure_in_HSE06": "No bond is made or broken. The largest moment is 0.53 μB, on Mo.", "transition": "(0/-1)", "below_the_conduction_band_eV": {"HSE06": -0.29, "screened hybrid": -0.07}}]}, "formation_energy_eV_per_formula_unit": {"HSE06": -2.31, "r²SCAN+rVV10": -2.05, "rev-vdW-DF2": -1.85}}, "formation_energy_when_neutral_eV": {"from hcp Tl": {"HSE06": 1.03, "r²SCAN+rVV10": 1.04, "rev-vdW-DF2": 1.02}}, "energy_released_as_the_free_neutral_atom_joins_the_sheet_eV": {"HSE06": 0.93, "r²SCAN+rVV10": 1.3, "rev-vdW-DF2": 1.19}, "charge_with_the_Fermi_level_at_mid_gap": {"HSE06": "+1", "screened hybrid": "+1", "r²SCAN+rVV10": "+1", "rev-vdW-DF2": "+1"}, "charges_stable_within_the_gap": {"HSE06": [1, 0], "screened hybrid": [1, 0, -1]}, "charge_transition_levels": [{"transition": "(+1/0)", "from_the_vacuum_eV": {"HSE06": -4.29, "screened hybrid": -4.31, "r²SCAN+rVV10": -4.4, "rev-vdW-DF2": -4.44, "r²SCAN+rVV10 with spin–orbit coupling": -4.45}, "above_the_valence_band_eV": {"HSE06": 1.43, "screened hybrid": 1.68, "r²SCAN+rVV10": 1.18, "rev-vdW-DF2": 1.1, "r²SCAN+rVV10 with spin–orbit coupling": 1.03}, "below_the_conduction_band_eV": {"HSE06": 0.55, "screened hybrid": 0.76, "r²SCAN+rVV10": 0.39, "rev-vdW-DF2": 0.4, "r²SCAN+rVV10 with spin–orbit coupling": 0.43}}, {"transition": "(0/-1)", "from_the_vacuum_eV": {"HSE06": -3.61, "screened hybrid": -3.58, "rev-vdW-DF2": -3.75}, "above_the_valence_band_eV": {"HSE06": 2.12, "screened hybrid": 2.4, "rev-vdW-DF2": 1.78}, "below_the_conduction_band_eV": {"HSE06": -0.14, "screened hybrid": 0.03, "rev-vdW-DF2": -0.29}, "notes_on_the_results": {"caution": ["In HSE06 and the screened hybrid the perfect sheet's own level for trapped electrons is deeper than this one or within 0.2 eV of it, so in this step the defect holds them little better, if at all."]}}], "agreement_of_the_methods": "HSE06, r²SCAN+rVV10 and rev-vdW-DF2 agree on the sign of the formation energy from the elements, and span 0.02 eV, or 2% of the largest. HSE06, screened hybrid, r²SCAN+rVV10 and rev-vdW-DF2 agree on its charge at mid-gap. From the vacuum, the 4 functionals' (+1/0) levels span 0.15 eV, or 8% of HSE06's gap. From the vacuum, the 3 functionals' (0/-1) levels span 0.17 eV, or 9% of HSE06's gap.", "states": [{"charge": 1, "method": "HSE06", "net_spin_μB": 0, "structure": "One Tl lies 2.53 Å beyond the sheet's outer plane of atoms, in line with a site of Mo along the normal, with 3 Se at 3.18 Å.", "Bader_charges_e": ["Tl +0.74"], "one_electron_levels_in_the_gap_eV": {"HSE06": [], "r²SCAN+rVV10 with spin–orbit coupling": ["1.31 (×2): empty"]}, "charge_correction_eV": 0.95, "nearest_atoms": ["Tl 0.00 0.00 4.20", "Se -1.66 -0.96 1.67", "Se 0.00 1.92 1.67", "Se 1.67 -0.96 1.67", "Mo 0.00 0.00 0.04"], "next_states_found": [{"higher_by_eV": {"HSE06": 0.09}, "net_spin_μB": 0, "structure": "One Tl lies 2.61 Å beyond the sheet's outer plane of atoms, in a hollow, with 3 Se at 3.23 Å."}]}, {"charge": 0, "method": "HSE06", "net_spin_μB": 1, "structure": "One Tl lies 2.45 Å beyond the sheet's outer plane of atoms, in line with a site of Mo along the normal, with 3 Se at 3.12 Å.", "largest_moments_μB": ["Mo 0.55", "Tl 0.09"], "Bader_charges_e": ["Tl +0.62"], "one_electron_levels_in_the_gap_eV": {"HSE06": ["1.54: up, filled, 69% on Mo, 23% on Se, 8% on Tl"], "r²SCAN+rVV10 with spin–orbit coupling": ["1.35: filled"]}, "nearest_atoms": ["Tl 0.00 0.00 4.11", "Se 1.66 -0.95 1.65", "Se -1.66 -0.95 1.65", "Se 0.00 1.92 1.65", "Mo 0.00 0.01 0.01"]}, {"charge": -1, "method": "HSE06", "net_spin_μB": 0, "structure": "One Tl lies 2.32 Å beyond the sheet's outer plane of atoms, in line with a site of Mo along the normal, with 3 Se at 2.97, 3.04 and 3.14 Å.", "largest_moments_μB": ["Mo 0.68", "Mo -0.63", "Mo 0.56", "Mo -0.35", "Mo -0.28", "Mo -0.10", "Mo -0.05"], "Bader_charges_e": ["Tl +0.57"], "one_electron_levels_in_the_gap_eV": {"HSE06": ["0.12: up, filled, 73% on Mo, 27% on Se", "1.20: up, filled, 68% on Mo, 31% on Se", "0.23: down, filled, 70% on Mo, 30% on Se", "1.37: down, filled, 67% on Mo, 27% on Se, 6% on Tl"]}, "charge_correction_eV": 0.6, "nearest_atoms": ["Tl 0.00 0.00 3.99", "Se -1.49 -0.97 1.61", "Se 0.18 1.91 1.63", "Se 1.90 -0.98 1.69", "Mo 0.28 -0.06 0.02"], "next_states_found": [{"higher_by_eV": {"HSE06": 0.25}, "net_spin_μB": 0, "structure": "One Tl lies 2.36 Å beyond the sheet's outer plane of atoms, bridging two atoms, with 2 Se at 2.95 and 3.02 Å."}]}], "run_times": ["r²SCAN+rVV10 single point in our DFT code (48 atoms): 16 s on 4 vCPUs (AMD EPYC).", "r²SCAN+rVV10 rough relaxations of the search, up to eight in turn, in our DFT code, 15 runs (49 atoms): 77 to 16,412 s each on 4 vCPUs (AMD EPYC 9755).", "relaxations with a learned potential, and not DFT (49 atoms): 5 s on one shared H100.", "r²SCAN+rVV10 single point in our DFT code, 5 runs (108 to 109 atoms): 37 to 223 s each on 16 vCPUs (AMD EPYC, AMD EPYC 9755, Intel Xeon 6975P-C).", "r²SCAN+rVV10 relaxation in our DFT code, 14 runs (109 atoms): 101 to 1,889 s each on 16 vCPUs (AMD EPYC 9755, Intel Xeon 6975P-C).", "HSE06 single point in our DFT code (108 atoms): 18 s on one H200.", "HSE06 relaxation in our DFT code, 7 runs (109 atoms): 17 to 36 s each on one H100.", "HSE06 search for a lower electronic state in our DFT code, 5 runs (109 atoms): 48 to 116 s each on one H100.", "r²SCAN+rVV10 search for a lower electronic state in our DFT code, 4 runs (109 atoms): 521 to 943 s each on 16 vCPUs (AMD EPYC 9755, Intel Xeon 6975P-C).", "screened hybrid single point in our DFT code (108 atoms): 23 s on one H200.", "screened hybrid single point with a search for a lower electronic state in our DFT code, 4 runs (109 atoms): 42 to 145 s each on one H100.", "rev-vdW-DF2 single point in our DFT code (108 atoms): 30 s on 16 vCPUs (AMD EPYC).", "rev-vdW-DF2 relaxation with a search for a lower electronic state in our DFT code, 4 runs (109 atoms): 118 to 748 s each on 16 vCPUs (AMD EPYC 9755).", "r²SCAN+rVV10 spin–orbit single point in our DFT code (108 atoms): 14 s on one H200.", "r²SCAN+rVV10 spin–orbit single point with a search for a lower electronic state in our DFT code, 3 runs (109 atoms): 21 to 50 s each on one H100."]}